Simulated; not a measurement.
{"formula": "FePt9Al2", "space_group": "P4/mmm", "property": "Bader charges", "method": {"name": "r²SCAN, with Bader's analysis of the density", "program": "our DFT code", "known_error": "In our tests on over 100 crystals, our DFT code's and VASP's mean charges of an element differed by 0.01 e in the median, and by about 0.3 e at most, in perchlorates, where our DFT code's match a calculation with all the electrons."}, "notes": ["Sites are numbered by element in the order of the structure's list, and are given only where an element's atoms differ by 0.05 e or more.", "A Bader charge is not an oxidation state: in a salt it's usually smaller, and in an alloy it also counts how the atoms share the space.", "Our own script averages the atoms' charges, and gives any maximum of the density on a bond between two like atoms of a non-metal or metalloid to those atoms.", "Electrons between the atoms, as in an electride, count as an atom's unless the density has a maximum there.", "The values leave out spin–orbit coupling.", "The remaining notes are on the crystal's structure and ground state.", "r²SCAN puts the magnetic metals Cr, Fe and Co too low in energy beside many of their compounds, so one that has been made can seem unstable, most of all where that element is among its competing phases.", "r²SCAN can give a metal moments that are too large, or that the real one lacks, and can choose the wrong order."], "structure": {"cell": {"a": 3.886, "c": 11.677}, "sites": [["Fe", "1a", 0, 0, 0], ["Pt", "1c", 0.5, 0.5, 0], ["Pt", "2e", 0, 0.5, 0.5], ["Pt", "2h", 0.5, 0.5, 0.3337], ["Pt", "4i", 0, 0.5, 0.1667], ["Al", "2g", 0, 0, 0.3334]], "relaxed_in": "r²SCAN", "starting_structure": "a calculated one from the Alexandria database"}, "values": {"mean_charges_e": {"Fe": 1.05, "Pt": -0.6, "Al": 2.17}, "charges_of_unlike_sites_e": {"Pt1": -0.36, "Pt2": -0.72, "Pt3": -0.72, "Pt4": -0.54}, "mean_basin_volumes_Å3": {"Fe": 9.5, "Pt": 17.4, "Al": 5.1}}, "ground_state": {"method": "r²SCAN", "program": "our DFT code", "energy_above_hull_meV_per_atom": 10, "magnetic_order": "antiferromagnetic"}, "run_times": {"this_property": ["Our DFT code, r²SCAN single point with Bader charges (24 atoms, 320 k-points, spin-polarised): 61 s on 16 vCPUs (AMD EPYC)."]}}